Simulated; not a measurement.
{"series": "A free film of a compound in the phase wurtzite (P6₃mc) with (0001) faces, 2 layers of cations thick, in a 2×2 cell, at its crystal's own lattice, with 3 × (F⁻ added on the polarisation's positive face and H⁺ added on its negative one) in the cell", "what_changes": "the compound", "about": "These values are gathered from the members' own records, and the series may have further members that aren't given here. A pair of members is compared in the methods that have both. The methods disagree on it if two put it in opposite orders, each by more than any stated margin, and it's otherwise too close to tell if one is within that margin. Signs are counted likewise. A percentage is null where the mean size is within the margin. Agreement between methods doesn't show that they're right.", "quantities": [{"quantity": "the mean surface energy of its two faces, against free HF at 0 K, in J/m²", "methods_and_checks": ["Single points, in VASP unless another code is named, on r²SCAN+rVV10 structures that the learned potential PET-MAD searched, at 0 K with static nuclei. One-shot HSE06 is HSE06's energy and levels on r²SCAN+rVV10's orbitals, without self-consistency. It hasn't been checked against measurements. A search with twice the effort, from another seed, found a lower form, by over 0.02 J/m², in 3 of 34 films with an ending or moved ions that keep their phase. The largest gain was 0.09 J/m², or 8% of their mean surface energy. The records give the forms so found, but a film with no such start may have missed as much."], "members": [{"member": "AlN", "note": "Its polar shift is only rough, and can be off by up to 40% of the crystal's. It's taken from its middle cations' bonded anions alone, as the film is too thin or too rearranged for their whole cages.", "r²SCAN+rVV10": -0.061, "r²SCAN": -0.186, "PBEsol": -0.083, "LDA": -0.139, "one-shot HSE06": -0.123, "HSE06": -0.127}, {"member": "GaN", "note": "Its polar shift is only rough, and can be off by up to 40% of the crystal's. It's taken from its middle cations' bonded anions alone, as the film is too thin or too rearranged for their whole cages.", "r²SCAN+rVV10": 0.207, "r²SCAN": 0.076, "PBEsol": 0.141, "LDA": 0.087, "one-shot HSE06": 0.15, "HSE06": 0.145}], "agreement": {"margin": 0.02, "all methods": {"on_each_member's_sign": {"agree": 2, "disagree": 0}, "on_each_pair's_order": {"agree": 1, "disagree": 0}}, "r²SCAN against r²SCAN+rVV10": {"on_each_member's_sign": {"agree": 2, "disagree": 0}, "on_each_pair's_order": {"agree": 1, "disagree": 0}, "mean_difference": -0.128, "mean_absolute_difference_as_percent_of_the_mean_size": 95.5, "mean_absolute_difference_in_changes_between_members_as_percent_of_their_mean_size": 2.2}, "PBEsol against r²SCAN+rVV10": {"on_each_member's_sign": {"agree": 2, "disagree": 0}, "on_each_pair's_order": {"agree": 1, "disagree": 0}, "mean_difference": -0.044, "mean_absolute_difference_as_percent_of_the_mean_size": 32.8, "mean_absolute_difference_in_changes_between_members_as_percent_of_their_mean_size": 16.4}, "LDA against r²SCAN+rVV10": {"on_each_member's_sign": {"agree": 2, "disagree": 0}, "on_each_pair's_order": {"agree": 1, "disagree": 0}, "mean_difference": -0.099, "mean_absolute_difference_as_percent_of_the_mean_size": 73.9, "mean_absolute_difference_in_changes_between_members_as_percent_of_their_mean_size": 15.7}, "one-shot HSE06 against r²SCAN+rVV10": {"on_each_member's_sign": {"agree": 2, "disagree": 0}, "on_each_pair's_order": {"agree": 1, "disagree": 0}, "mean_difference": -0.0595, "mean_absolute_difference_as_percent_of_the_mean_size": 44.4, "mean_absolute_difference_in_changes_between_members_as_percent_of_their_mean_size": 1.9}, "HSE06 against r²SCAN+rVV10": {"on_each_member's_sign": {"agree": 2, "disagree": 0}, "on_each_pair's_order": {"agree": 1, "disagree": 0}, "mean_difference": -0.064, "mean_absolute_difference_as_percent_of_the_mean_size": 47.8, "mean_absolute_difference_in_changes_between_members_as_percent_of_their_mean_size": 1.5}}}, {"quantity": "the film's energy over the compound's usual crystal, against free HF at 0 K, in meV per cation", "methods_and_checks": ["Single points, in VASP unless another code is named, on r²SCAN+rVV10 structures that the learned potential PET-MAD searched, at 0 K with static nuclei. One-shot HSE06 is HSE06's energy and levels on r²SCAN+rVV10's orbitals, without self-consistency. It hasn't been checked against measurements. A search with twice the effort, from another seed, found a lower form, by over 0.02 J/m², in 3 of 34 films with an ending or moved ions that keep their phase. The largest gain was 0.09 J/m², or 8% of their mean surface energy. The records give the forms so found, but a film with no such start may have missed as much."], "members": [{"member": "AlN", "note": "Its polar shift is only rough, and can be off by up to 40% of the crystal's. It's taken from its middle cations' bonded anions alone, as the film is too thin or too rearranged for their whole cages.", "r²SCAN+rVV10": -31.8, "r²SCAN": -96.7, "PBEsol": -42.9, "LDA": -72.3, "one-shot HSE06": -64.0, "HSE06": -66.2}, {"member": "GaN", "note": "Its polar shift is only rough, and can be off by up to 40% of the crystal's. It's taken from its middle cations' bonded anions alone, as the film is too thin or too rearranged for their whole cages.", "r²SCAN+rVV10": 113.4, "r²SCAN": 41.7, "PBEsol": 77.4, "LDA": 47.6, "one-shot HSE06": 82.0, "HSE06": 79.4}], "agreement": {"margin": 3.0, "all methods": {"on_each_member's_sign": {"agree": 2, "disagree": 0}, "on_each_pair's_order": {"agree": 1, "disagree": 0}}, "r²SCAN against r²SCAN+rVV10": {"on_each_member's_sign": {"agree": 2, "disagree": 0}, "on_each_pair's_order": {"agree": 1, "disagree": 0}, "mean_difference": -68.3, "mean_absolute_difference_as_percent_of_the_mean_size": 94.1, "mean_absolute_difference_in_changes_between_members_as_percent_of_their_mean_size": 4.7}, "PBEsol against r²SCAN+rVV10": {"on_each_member's_sign": {"agree": 2, "disagree": 0}, "on_each_pair's_order": {"agree": 1, "disagree": 0}, "mean_difference": -23.5, "mean_absolute_difference_as_percent_of_the_mean_size": 32.4, "mean_absolute_difference_in_changes_between_members_as_percent_of_their_mean_size": 17.1}, "LDA against r²SCAN+rVV10": {"on_each_member's_sign": {"agree": 2, "disagree": 0}, "on_each_pair's_order": {"agree": 1, "disagree": 0}, "mean_difference": -53.2, "mean_absolute_difference_as_percent_of_the_mean_size": 73.2, "mean_absolute_difference_in_changes_between_members_as_percent_of_their_mean_size": 17.4}, "one-shot HSE06 against r²SCAN+rVV10": {"on_each_member's_sign": {"agree": 2, "disagree": 0}, "on_each_pair's_order": {"agree": 1, "disagree": 0}, "mean_difference": -31.8, "mean_absolute_difference_as_percent_of_the_mean_size": 43.8, "mean_absolute_difference_in_changes_between_members_as_percent_of_their_mean_size": 0.6}, "HSE06 against r²SCAN+rVV10": {"on_each_member's_sign": {"agree": 2, "disagree": 0}, "on_each_pair's_order": {"agree": 1, "disagree": 0}, "mean_difference": -34.2, "mean_absolute_difference_as_percent_of_the_mean_size": 47.1, "mean_absolute_difference_in_changes_between_members_as_percent_of_their_mean_size": 0.3}}}, {"quantity": "the film's gap, in eV", "methods_and_checks": ["Single points, in VASP unless another code is named, on r²SCAN+rVV10 structures that the learned potential PET-MAD searched, at 0 K with static nuclei. One-shot HSE06 is HSE06's energy and levels on r²SCAN+rVV10's orbitals, without self-consistency. The crystals' ionisation energies in HSE06, one-shot or self-consistent, against 9 from photoemission on oxides and GaN: 7% off on average (our mark is 10%), and 3 are too large in size; the changes between them are 71% off (mark 50%), and 24 of 27 go the right way. This missed our marks. A search with twice the effort, from another seed, found a lower form, by over 0.02 J/m², in 3 of 34 films with an ending or moved ions that keep their phase. The largest gain was 0.09 J/m², or 8% of their mean surface energy. The records give the forms so found, but a film with no such start may have missed as much. With hydrogen on the faces, the levels depend on which of several nearly tied arrangements is lowest. In 33 of our first 94 watered films with several forms, those within 0.1 eV of each other differed by over 0.5 eV in the vacuum's step, and by up to 1.9 eV, or 30% of an ionisation energy. One-shot gaps are wider than self-consistent ones by 10% in TiO2, 32% in CeO2, and within 5% of them in our other compounds that had both."], "members": [{"member": "AlN", "note": "Its polar shift is only rough, and can be off by up to 40% of the crystal's. It's taken from its middle cations' bonded anions alone, as the film is too thin or too rearranged for their whole cages.", "r²SCAN+rVV10": 3.32, "one-shot HSE06": 3.91, "HSE06": 3.81}, {"member": "GaN", "note": "Its polar shift is only rough, and can be off by up to 40% of the crystal's. It's taken from its middle cations' bonded anions alone, as the film is too thin or too rearranged for their whole cages.", "r²SCAN+rVV10": 2.45, "one-shot HSE06": 3.28, "HSE06": 3.24}], "agreement": {"margin": 0.05, "all methods": {"on_each_member's_sign": {"agree": 2, "disagree": 0}, "on_each_pair's_order": {"agree": 1, "disagree": 0}}, "one-shot HSE06 against r²SCAN+rVV10": {"on_each_member's_sign": {"agree": 2, "disagree": 0}, "on_each_pair's_order": {"agree": 1, "disagree": 0}, "mean_difference": 0.71, "mean_absolute_difference_as_percent_of_the_mean_size": 24.6, "mean_absolute_difference_in_changes_between_members_as_percent_of_their_mean_size": 27.6}, "HSE06 against r²SCAN+rVV10": {"on_each_member's_sign": {"agree": 2, "disagree": 0}, "on_each_pair's_order": {"agree": 1, "disagree": 0}, "mean_difference": 0.64, "mean_absolute_difference_as_percent_of_the_mean_size": 22.2, "mean_absolute_difference_in_changes_between_members_as_percent_of_their_mean_size": 34.5}}}, {"quantity": "the crystal's ionisation energy through the film's faces, as their mean, in eV", "methods_and_checks": ["Single points, in VASP unless another code is named, on r²SCAN+rVV10 structures that the learned potential PET-MAD searched, at 0 K with static nuclei. One-shot HSE06 is HSE06's energy and levels on r²SCAN+rVV10's orbitals, without self-consistency. The crystals' ionisation energies in HSE06, one-shot or self-consistent, against 9 from photoemission on oxides and GaN: 7% off on average (our mark is 10%), and 3 are too large in size; the changes between them are 71% off (mark 50%), and 24 of 27 go the right way. This missed our marks. A search with twice the effort, from another seed, found a lower form, by over 0.02 J/m², in 3 of 34 films with an ending or moved ions that keep their phase. The largest gain was 0.09 J/m², or 8% of their mean surface energy. The records give the forms so found, but a film with no such start may have missed as much. With hydrogen on the faces, the levels depend on which of several nearly tied arrangements is lowest. In 33 of our first 94 watered films with several forms, those within 0.1 eV of each other differed by over 0.5 eV in the vacuum's step, and by up to 1.9 eV, or 30% of an ionisation energy. One-shot gaps are wider than self-consistent ones by 10% in TiO2, 32% in CeO2, and within 5% of them in our other compounds that had both."], "members": [{"member": "AlN", "note": "Its polar shift is only rough, and can be off by up to 40% of the crystal's. It's taken from its middle cations' bonded anions alone, as the film is too thin or too rearranged for their whole cages.", "r²SCAN+rVV10": 7.49, "one-shot HSE06": 8.06, "HSE06": 8.07}, {"member": "GaN", "note": "Its polar shift is only rough, and can be off by up to 40% of the crystal's. It's taken from its middle cations' bonded anions alone, as the film is too thin or too rearranged for their whole cages.", "r²SCAN+rVV10": 5.87, "one-shot HSE06": 6.42, "HSE06": 6.39}], "agreement": {"margin": 0.05, "all methods": {"on_each_member's_sign": {"agree": 2, "disagree": 0}, "on_each_pair's_order": {"agree": 1, "disagree": 0}}, "one-shot HSE06 against r²SCAN+rVV10": {"on_each_member's_sign": {"agree": 2, "disagree": 0}, "on_each_pair's_order": {"agree": 1, "disagree": 0}, "mean_difference": 0.56, "mean_absolute_difference_as_percent_of_the_mean_size": 8.4, "mean_absolute_difference_in_changes_between_members_as_percent_of_their_mean_size": 1.2}, "HSE06 against r²SCAN+rVV10": {"on_each_member's_sign": {"agree": 2, "disagree": 0}, "on_each_pair's_order": {"agree": 1, "disagree": 0}, "mean_difference": 0.55, "mean_absolute_difference_as_percent_of_the_mean_size": 8.2, "mean_absolute_difference_in_changes_between_members_as_percent_of_their_mean_size": 3.7}}}, {"quantity": "the mean surface stress, in N/m", "methods_and_checks": ["Single points, in VASP unless another code is named, on r²SCAN+rVV10 structures that the learned potential PET-MAD searched, at 0 K with static nuclei. One-shot HSE06 is HSE06's energy and levels on r²SCAN+rVV10's orbitals, without self-consistency. It hasn't been checked against measurements. A search with twice the effort, from another seed, found a lower form, by over 0.02 J/m², in 3 of 34 films with an ending or moved ions that keep their phase. The largest gain was 0.09 J/m², or 8% of their mean surface energy. The records give the forms so found, but a film with no such start may have missed as much."], "members": [{"member": "AlN", "note": "Its polar shift is only rough, and can be off by up to 40% of the crystal's. It's taken from its middle cations' bonded anions alone, as the film is too thin or too rearranged for their whole cages.", "r²SCAN+rVV10": -0.42}, {"member": "GaN", "note": "Its polar shift is only rough, and can be off by up to 40% of the crystal's. It's taken from its middle cations' bonded anions alone, as the film is too thin or too rearranged for their whole cages.", "r²SCAN+rVV10": 0.9}]}, {"quantity": "the vacuum's level beside the polarisation's negative face, over that beside its positive one, in eV", "methods_and_checks": ["Single points, in VASP unless another code is named, on r²SCAN+rVV10 structures that the learned potential PET-MAD searched, at 0 K with static nuclei. One-shot HSE06 is HSE06's energy and levels on r²SCAN+rVV10's orbitals, without self-consistency. It hasn't been checked against measurements. A search with twice the effort, from another seed, found a lower form, by over 0.02 J/m², in 3 of 34 films with an ending or moved ions that keep their phase. The largest gain was 0.09 J/m², or 8% of their mean surface energy. The records give the forms so found, but a film with no such start may have missed as much. With hydrogen on the faces, the levels depend on which of several nearly tied arrangements is lowest. In 33 of our first 94 watered films with several forms, those within 0.1 eV of each other differed by over 0.5 eV in the vacuum's step, and by up to 1.9 eV, or 30% of an ionisation energy."], "members": [{"member": "AlN", "note": "Its polar shift is only rough, and can be off by up to 40% of the crystal's. It's taken from its middle cations' bonded anions alone, as the film is too thin or too rearranged for their whole cages.", "r²SCAN+rVV10": -6.97, "r²SCAN": -7.0, "PBEsol": -6.72, "LDA": -6.79}, {"member": "GaN", "note": "Its polar shift is only rough, and can be off by up to 40% of the crystal's. It's taken from its middle cations' bonded anions alone, as the film is too thin or too rearranged for their whole cages.", "r²SCAN+rVV10": -2.93, "r²SCAN": -2.94, "PBEsol": -2.97, "LDA": -3.06}], "agreement": {"margin": 0.05, "all methods": {"on_each_member's_sign": {"agree": 2, "disagree": 0}, "on_each_pair's_order": {"agree": 1, "disagree": 0}}, "r²SCAN against r²SCAN+rVV10": {"on_each_member's_sign": {"agree": 2, "disagree": 0}, "on_each_pair's_order": {"agree": 1, "disagree": 0}, "mean_difference": -0.02, "mean_absolute_difference_as_percent_of_the_mean_size": 0.4, "mean_absolute_difference_in_changes_between_members_as_percent_of_their_mean_size": 0.5}, "PBEsol against r²SCAN+rVV10": {"on_each_member's_sign": {"agree": 2, "disagree": 0}, "on_each_pair's_order": {"agree": 1, "disagree": 0}, "mean_difference": 0.105, "mean_absolute_difference_as_percent_of_the_mean_size": 2.9, "mean_absolute_difference_in_changes_between_members_as_percent_of_their_mean_size": 7.2}, "LDA against r²SCAN+rVV10": {"on_each_member's_sign": {"agree": 2, "disagree": 0}, "on_each_pair's_order": {"agree": 1, "disagree": 0}, "mean_difference": 0.025, "mean_absolute_difference_as_percent_of_the_mean_size": 3.1, "mean_absolute_difference_in_changes_between_members_as_percent_of_their_mean_size": 7.7}}}, {"quantity": "the polar shift in the film's middle, as a percentage of the crystal's", "methods_and_checks": ["Single points, in VASP unless another code is named, on r²SCAN+rVV10 structures that the learned potential PET-MAD searched, at 0 K with static nuclei. One-shot HSE06 is HSE06's energy and levels on r²SCAN+rVV10's orbitals, without self-consistency. It hasn't been checked against measurements. A search with twice the effort, from another seed, found a lower form, by over 0.02 J/m², in 3 of 34 films with an ending or moved ions that keep their phase. The largest gain was 0.09 J/m², or 8% of their mean surface energy. The records give the forms so found, but a film with no such start may have missed as much. With hydrogen on the faces, the levels depend on which of several nearly tied arrangements is lowest. In 33 of our first 94 watered films with several forms, those within 0.1 eV of each other differed by over 0.5 eV in the vacuum's step, and by up to 1.9 eV, or 30% of an ionisation energy."], "members": [{"member": "AlN", "note": "Its polar shift is only rough, and can be off by up to 40% of the crystal's. It's taken from its middle cations' bonded anions alone, as the film is too thin or too rearranged for their whole cages."}, {"member": "GaN", "note": "Its polar shift is only rough, and can be off by up to 40% of the crystal's. It's taken from its middle cations' bonded anions alone, as the film is too thin or too rearranged for their whole cages."}]}]}